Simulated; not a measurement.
{"formula": "NiPdGa", "space_group": "Pnma", "property": "electric field gradients and quadrupole couplings", "method": {"name": "r²SCAN", "program": "our DFT code", "known_error": "In our tests on 74 crystals, 83 quadrupole couplings of various elements lay typically 10% from the measured ones, and within 25% four times in five, though small ones can be far off."}, "notes": ["The gradients are for atoms at rest. Vzz is the tensor's principal value of largest size. A coupling is the size of eQVzz/h, for the isotope's tabulated quadrupole moment Q (Stone, IAEA, INDC(NDS)-0833, 2021).", "The gradient at Pd is what is left of large parts that cancel. In our repeats of gradients over 0.3 × 10²¹ V/m² that passed our other checks, our DFT code's and VASP's sizes differed by over a quarter at 3 of 36 sites of Pd and 12 of 55 of Pt.", "The gradient at Ni is less sure than the known error says. In our repeats of gradients over 0.3 × 10²¹ V/m² that passed our other checks, our DFT code's and VASP's sizes differed by over a quarter at 17 of 48 sites of Ni and 12 of 44 of Ir, against 4% of all others."], "caution": "Some of these results are doubtful; see the notes after them.", "values": {"sites": {"Ni": {"Vzz_1e21_V_per_m2": 1.03, "asymmetry": 0.57, "isotope": "61Ni", "quadrupole_coupling_size_MHz": 4.04, "highest_NQR_line_MHz": 2.13}, "Pd": {"Vzz_1e21_V_per_m2": -4.12, "asymmetry": 0.62, "isotope": "105Pd", "quadrupole_coupling_size_MHz": 65.8, "highest_NQR_line_MHz": 18.5}, "Ga": {"Vzz_1e21_V_per_m2": 4.41, "asymmetry": 0.03, "Vzz_axis": "at 31° to its shortest bond (to Ni)", "isotope": "69Ga", "quadrupole_coupling_size_MHz": 18.2, "highest_NQR_line_MHz": 9.12}}}, "structure": {"cell": {"a": 5.482, "b": 3.866, "c": 7.427}, "sites": [["Ni", "4c", 0.1558, 0.25, 0.0635], ["Pd", "4c", 0.0482, 0.25, 0.7078], ["Ga", "4c", 0.2241, 0.25, 0.3891]], "relaxed_in": "r²SCAN", "starting_structure": "a calculated one from the Open Quantum Materials Database"}, "ground_state": {"method": "r²SCAN", "program": "our DFT code", "energy_above_hull_meV_per_atom": 43, "magnetic_order": "none"}, "notes_on_the_results": {"notes": ["Among the atoms of Ga, Vzz lies along 2 different directions.", "By Löwdin's projections, Ga's p orbital along the axis of Vzz holds 0.74 electrons, and the two across it 0.83 each on average. These counts move charge from anions to cations, so they compare only between sites with like neighbours, and to about 0.03 electron. In our tests an imbalance of under 0.2 electron followed the gradient poorly.", "At Ni and Pd, a coarser mesh of k-points may change the gradient by up to a quarter, or by 0.04 × 10²¹ V/m² where it is small."]}, "run_times": {"this_property": ["Our DFT code, r²SCAN single point with electric field gradients (12 atoms, 1,152 k-points): 19 s on 16 vCPUs (AMD EPYC).", "Our DFT code, r²SCAN single point with electric field gradients (12 atoms, 560 k-points): 41 s on 4 vCPUs (AMD EPYC).", "Our DFT code, r²SCAN single point (12 atoms, 560 k-points): 58 s on 4 vCPUs (AMD EPYC).", "Together these used 12 vCPU-minutes."]}}